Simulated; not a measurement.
{"formula": "ZnAl10O16", "space_group": "R3m", "property": "dielectric response", "method": {"name": "r²SCAN perturbation theory, at 0 K", "program": "dft", "known_error": "In our tests against measurements, in r²SCAN, electronic permittivities of main-group and closed-shell compounds were typically 4% too high (65 crystals), and static ones under 20 were 4% off (85, mostly measured at room temperature)."}, "notes": ["But for a few atoms, the crystal's cell is nearly 2 copies of a smaller one. The smaller cell's bands and phonon branches are folded into this one's zone, so a gap may be direct, or a state or mode lie at Γ, only by that folding.", "The indices and the reflectance, at normal incidence, hold well below the gap and above the vibrations, and the polarisability is by Clausius and Mossotti's relation. A single permittivity is a mean over directions, and the single index and the reflectance follow from the mean electronic permittivity. The principal indices are listed lowest first, and the birefringence is their spread.", "Tensors have x along a and y in the plane of a and b, and a Born tensor is that of the atom at its site's listed position, with a row for each direction of the field. An element's sites are numbered in the structure's order.", "The listed frequencies are harmonic, at Γ and transverse, with each degenerate set given once. Stability away from Γ wasn't calculated.", "The static permittivity is for a cell that keeps its shape, so it leaves out any part from a piezoelectric strain.", "The remaining notes are on the crystal's structure and ground state.", "The gap in r²SCAN is typically 20 to 30% too narrow, by our tests."], "structure": {"cell": {"a": 5.656, "c": 27.116}, "sites": [["Zn", "3a", 0, 0, 0.0002], ["Al", "3a", 0, 0, 0.1185], ["Al", "3a", 0, 0, 0.3118], ["Al", "3a", 0, 0, 0.5001], ["Al", "3a", 0, 0, 0.6213], ["Al", "9b", 0.1615, 0.8385, 0.8895], ["Al", "9b", 0.1686, 0.8314, 0.3968], ["O", "3a", 0, 0, 0.1874], ["O", "3a", 0, 0, 0.4344], ["O", "3a", 0, 0, 0.6878], ["O", "3a", 0, 0, 0.9273], ["O", "9b", 0.1542, 0.8458, 0.2676], ["O", "9b", 0.165, 0.835, 0.7629], ["O", "9b", 0.166, 0.834, 0.5237], ["O", "9b", 0.1875, 0.8125, 0.0217]], "relaxed_in": "r²SCAN", "starting_structure": "a calculated one from the Materials Project"}, "values": {"static_permittivity": 8.46, "electronic_permittivity": 3.04, "ionic_permittivity": 5.42, "refractive_index": 1.74, "principal_refractive_indices": [1.733, 1.748, 1.748], "birefringence": 0.015, "reflectance_below_the_gap": 0.073, "electronic_polarisability_Å3_per_formula_unit": 24.2, "static_permittivity_tensor": [[8.42, 0, 0], [0, 8.42, 0], [0, 0, 8.55]], "electronic_permittivity_tensor": [[3.05, 0, 0], [0, 3.05, 0], [0, 0, 3.0]], "born_charges_e": [{"site": "Zn", "mean": 2.05}, {"site": "Al1", "mean": 2.81, "tensor": [[2.65, 0, 0], [0, 2.65, 0], [0, 0, 3.14]]}, {"site": "Al2", "mean": 2.86, "tensor": [[2.81, 0, 0], [0, 2.81, 0], [0, 0, 2.98]]}, {"site": "Al3", "mean": 2.77, "tensor": [[2.62, 0, 0], [0, 2.62, 0], [0, 0, 3.08]]}, {"site": "Al4", "mean": 2.9, "tensor": [[2.9, 0, 0], [0, 2.9, 0], [0, 0, 2.91]]}, {"site": "Al5", "mean": 2.92, "tensor": [[3.05, 0, 0.03], [0, 3.06, -0.02], [-0.03, 0.02, 2.66]]}, {"site": "Al6", "mean": 2.93, "tensor": [[3.05, 0.01, 0], [0.01, 3.05, 0], [0.04, -0.03, 2.69]]}, {"site": "O1", "mean": -2.0, "tensor": [[-1.85, 0, 0], [0, -1.85, 0], [0, 0, -2.3]]}, {"site": "O2", "mean": -2.02, "tensor": [[-1.85, 0, 0], [0, -1.85, 0], [0, 0, -2.35]]}, {"site": "O3", "mean": -1.97, "tensor": [[-1.86, 0, 0], [0, -1.86, 0], [0, 0, -2.18]]}, {"site": "O4", "mean": -1.94, "tensor": [[-1.87, 0, 0], [0, -1.87, 0], [0, 0, -2.07]]}, {"site": "O5", "mean": -1.97, "tensor": [[-2.11, 0.17, -0.07], [0.17, -1.92, 0.04], [-0.06, 0.04, -1.87]]}, {"site": "O6", "mean": -1.88, "tensor": [[-1.97, 0.01, -0.32], [0.01, -1.96, 0.19], [-0.34, 0.19, -1.69]]}, {"site": "O7", "mean": -1.89, "tensor": [[-1.98, 0.03, -0.33], [0.03, -1.95, 0.19], [-0.37, 0.21, -1.72]]}, {"site": "O8", "mean": -1.95, "tensor": [[-2.1, 0.15, -0.06], [0.15, -1.93, 0.04], [-0.04, 0.02, -1.81]]}], "infrared_active_frequencies_cm-1": [138, 187, 197, 244, 259, 284, 293, 305, 325, 341, 342, 359, 369, 393, 396, 427, 433, 441, 461, 476, 490, 520, 529, 534, 553, 559, 582, 584, 596, 617, 619, 622, 644, 651, 666, 669, 677, 683, 743, 772, 779, 781, 815, 818, 874, 891], "permittivity_that_each_adds": [0.0, 0.18, 0.06, 0.2, 0.0, 0.07, 0.01, 0.15, 0.0, 0.13, 0.02, 0.0, 0.0, 0.34, 0.16, 0.12, 0.3, 0.0, 0.44, 0.0, 1.31, 0.04, 0.19, 0.29, 0.19, 0.0, 0.14, 0.0, 0.02, 0.16, 0.02, 0.13, 0.19, 0.13, 0.02, 0.0, 0.12, 0.04, 0.0, 0.01, 0.11, 0.0, 0.09, 0.0, 0.01, 0.01], "other_optical_frequencies_cm-1": [232, 271, 345, 393, 554, 568], "highest_polar_longitudinal_frequency_cm-1": 927}, "ground_state": {"method": "r²SCAN", "program": "dft", "energy_above_hull_meV_per_atom": 29, "magnetic_order": "none"}, "notes_on_the_results": {"notes": ["Of the 5.42 that the ions add to the mean permittivity, 1.31 comes from the vibration at 490 cm⁻¹ (kinetic energy 63% O and 36% Al) and 0.44 from that at 461 cm⁻¹ (73% O and 27% Al). The lowest vibration that adds 0.1 or more is at 187 cm⁻¹ (80% Zn and 11% O), and adds 0.18. The polar vibrations' mean frequency, weighted by what each adds and taken over inverse squares, is 410 cm⁻¹.", "The lowest optical vibration's kinetic energy is 46% Al, 40% O and 14% Zn, and the highest one's 81% O and 19% Al."]}, "run_times": {"this_property": ["r²SCAN DFPT Γ-point phonons, permittivity and Born charges with their ground state (27 atoms, 32 k-points, 32-point k-mesh for the density and further k-points of its own for the field's response): 43 s on 16 vCPUs (AMD EPYC)."]}}